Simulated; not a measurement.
{"formula": "KBrO3", "space_group": "R3m", "property": "band gap under pressure", "method": {"name": "r²SCAN, from cells of slightly less and more volume with the shape and atoms relaxed, at 0 K", "program": "dft", "known_error": "In our tests of r²SCAN on nine mostly stiff crystals without moments, the gap's dE/d ln V was on average 1.0 eV from the measured one and its dE/dP 7 meV per GPa, though a soft crystal's error per GPa can be many times that."}, "notes": ["The remaining notes are on the crystal's structure and ground state.", "The gap in r²SCAN is typically 20 to 30% too narrow, by our tests."], "structure": {"cell": {"a": 5.955, "c": 8.268}, "sites": [["K", "3a", 0, 0, 0], ["Br", "3a", 0, 0, 0.4918], ["O", "9b", 0.1468, 0.8532, 0.4081]], "relaxed_in": "r²SCAN", "starting_structure": "a measured one from the Crystallography Open Database"}, "values": {"gap_slope_with_pressure_meV_per_GPa": -164, "gap_slope_with_log_volume_eV": 3.47, "least_direct_gap_slope_with_log_volume_eV": 3.47, "hydrostatic_bulk_modulus_GPa": 21.2}, "measured": ["The measured bulk modulus is 18.8 ± 0.9 GPa, by high-pressure x-ray diffraction (Santamaria-Perez et al., Acta Crystallographica Section B: Structural Science, Crystal Engineering and Materials, 2015).", "A bulk modulus that is fitted to volumes under pressure depends on how fast the fit lets it rise with pressure, and can be off by several per cent. At room temperature it also tends to lie below its value at 0 K."], "ground_state": {"method": "r²SCAN", "program": "dft", "energy_above_hull_meV_per_atom": 145, "band_gap_eV": 4.2, "magnetic_order": "none"}, "notes_on_the_results": {"notes": ["With 2% less and more volume (steps of 0.02 in ln V), and the shape and atoms relaxed, the pressure changes by +0.45 and −0.39 GPa, which is a bulk modulus of 21.2 GPa. Each 1% of volume changes a by 0.17% and c by 0.67%.", "The r²SCAN gap changes by −70 meV when squeezed and by +68 meV when stretched, so dE/d ln V is 3.47 eV and dE/dP is −163.7 meV per GPa.", "The gap stays direct, so the least direct gap has nearly the same slope."]}, "run_times": {"this_property": ["r²SCAN relaxation in a fixed cell, 7 runs (5 atoms, 500 k-points): from 9 s (1 step) to 20 s (5 steps) on 4 vCPUs (AMD EPYC), summing to 89 s.", "r²SCAN single point with band energies, 3 runs (5 atoms, 108 k-points): from 6 s (bands at 36 k-points) to 6 s (bands at 44 k-points) on 4 vCPUs (AMD EPYC), summing to 18 s.", "Together these used 7.1 vCPU-minutes."]}}